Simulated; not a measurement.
{"formula": "Cs5RbH6", "space_group": "C2/m", "property": "relaxed structure and formation energy", "method": {"name": "r²SCAN+rVV10", "program": "dft"}, "notes": ["A learned potential took the relaxation's first steps, and DFT finished it. No distortion of lower symmetry was looked for, except any that an order of spins or orbitals brings, so the crystal may be unstable against one.", "The hull is built from a list of measured and predicted phases of these elements, in the same method. Most of those were relaxed by a learned potential and then loosely by DFT, which in a few left the potential's cell as it was.", "The formation energy leaves out zero-point energy, which matters with so much hydrogen.", "A label such as Cs1 counts that element's sites, in the structure's order.", "The formation energy is relative to bcc Cs, bcc Rb and H₂ molecules.", "Our list of phases has no other structure of this formula, so none was compared.", "The gap in r²SCAN+rVV10 is typically 20 to 30% too narrow, by our tests."], "structure": {"cell": {"a": 7.638, "b": 13.224, "c": 7.632, "beta": 109.51}, "sites": [["Cs", "2a", 0, 0, 0], ["Cs", "4g", 0, 0.3316, 0], ["Cs", "4h", 0, 0.1666, 0.5], ["Rb", "2d", 0, 0.5, 0.5], ["H", "4i", 0.2601, 0, 0.745], ["H", "8j", 0.2421, 0.3392, 0.7439]], "relaxed_in": "r²SCAN+rVV10", "before_relaxation": {"source": "a calculated one from the Alexandria database", "space_group": "C2/m", "cell": {"a": 7.733, "b": 13.397, "c": 7.729, "beta": 109.45}, "sites": [["Cs", "2a", 0, 0, 0], ["Cs", "4g", 0, 0.3336, 0], ["Cs", "4h", 0, 0.1666, 0.5], ["Rb", "2d", 0, 0.5, 0.5], ["H", "4i", 0.2584, 0, 0.7452], ["H", "8j", 0.2434, 0.3383, 0.7451]]}}, "values": {"formation_energy_eV_per_atom": -0.289, "energy_above_hull_meV_per_atom": 8, "cohesive_energy_eV_per_atom": 1.85, "band_gap_eV": 2.61, "gap_is_direct": true, "least_direct_gap_eV": 2.61, "density_g_per_cm3": 3.46, "volume_Å3_per_atom": 30.28, "magnetic_order": "none", "dimensions_of_bonding": 3, "is_polar": false, "nearest_neighbours_Å": {"Rb–H": 3.02, "Cs–H": 3.11}, "neighbours": {"Cs1": "6 H (4 at 3.11 and 2 at 3.21 Å) [CsH₆ octahedron, angles 86 to 94°]", "Cs2": "6 H (2 at 3.11, 2 at 3.12 and 2 at 3.20 Å) [CsH₆ octahedron]", "Cs3": "6 H at 3.13 Å [CsH₆ octahedron]", "Rb": "6 H at 3.02 Å [RbH₆ octahedron]", "H1": "1 Rb at 3.02 Å and 5 Cs (2 at 3.12, 2 at 3.13 and 1 at 3.21 Å)", "H2": "1 Rb at 3.02 Å and 5 Cs (2 at 3.11, 2 at 3.13 and 1 at 3.20 Å)"}, "lowest_mixture_of_other_formulas": [{"formula": "CsH", "space_group": "Pm-3m", "share_of_atoms": 0.833, "formation_energy_eV_per_atom": -0.3, "structure_is_from": "the Materials Project"}, {"formula": "RbH", "space_group": "Fm-3m", "share_of_atoms": 0.167, "formation_energy_eV_per_atom": -0.279, "structure_is_from": "the Materials Project"}], "energy_above_that_mixture_meV_per_atom": 8}, "notes_on_the_results": {"notes": ["The CsH in the mixture lies 7 meV per atom below a measured form, which is in space group Fm-3m (COD 9008622).", "The relaxed crystal is itself among the listed phases, one from Alexandria.", "No moments survive from a start with parallel spins.", "The band gap is direct, at Γ. The valence bands are as high at the zone-boundary point k = (0, 1, 0), to within 0.01 eV. Here k is in the reciprocal axes of the conventional cell."], "on_the_method": {"known_error": "On compounds with a large volume per atom in our tests, it missed measured formation enthalpies by 0.06 eV per atom and volumes by 1.7% on average. Its competing phases and elements may have used any of our builds. Put on one zero, their energies agreed within 0.13 meV per atom in nine of ten, but about one magnetic run in fifty ended in another state."}}, "run_times": {"relaxation_and_ground_state": ["The learned potential PET-MAD, first guess at the structure, which DFT may not use (12 atoms): 13 s on 4 vCPUs (AMD EPYC).", "r²SCAN+rVV10 single point (12 atoms, 3×3×3 k-mesh, spin-polarised): 27 s on 4 vCPUs (Intel Xeon).", "r²SCAN+rVV10 single point (12 atoms, 5×5×5 k-mesh): 13 s on 16 vCPUs (Intel Xeon).", "r²SCAN+rVV10 relaxation (12 atoms, 3×3×3 k-mesh, 4 steps): 10 s on 16 vCPUs (Intel Xeon).", "r²SCAN+rVV10 single point with band energies, 2 runs (12 atoms, 3×3×3 k-mesh): 9 s (bands at 34 k-points) and 13 s (bands at 72 k-points) on 16 vCPUs (Intel Xeon).", "r²SCAN+rVV10 single point with band energies (12 atoms, 3×3×3 k-mesh, bands at 15 k-points): 11 s on 4 vCPUs (Intel Xeon).", "Together these used 15 vCPU-minutes."]}}